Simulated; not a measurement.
{"formula": "MgIn2S4", "space_group": "Fd-3m", "property": "self-trapping of a carrier as a small polaron", "of": {"carrier": "electron"}, "method": {"name": "r²SCAN supercell at one k-point, searched from several distortions in PBEsol, with the carrier's self-interaction avoided by taking its energy from an orbital of the distorted, neutral cell and its forces from a run with a twentieth of it", "program": "VASP 6.6.1, with our DFT code for the permittivities", "known_error": "In 34 cases in oxides and halides, of which only three were free holes, it agreed with measurement on whether a carrier traps itself."}, "notes": ["A starting distortion around a single atom was calculated for In, and for no other element.", "The remaining notes are on the crystal's structure and ground state.", "The gap in r²SCAN is typically 20 to 30% too narrow, by our tests."], "caution": "The crystal's structure or ground state is in some doubt; see the notes after the results.", "structure": {"origin_choice": 2, "cell": {"a": 10.8}, "sites": [["Mg", "8a", 0.125, 0.125, 0.125], ["In", "16d", 0.5, 0.5, 0.5], ["S", "32e", 0.257, 0.257, 0.257]], "relaxed_in": "r²SCAN", "starting_structure": "a calculated one from the Materials Project"}, "values": {"trapping_energy_eV": 0.0}, "ground_state": {"method": "r²SCAN", "program": "our DFT code", "energy_above_hull_meV_per_atom": 0, "magnetic_order": "none"}, "notes_on_the_results": {"notes": ["The supercell has 56 atoms, and its images lie 10.8 Å apart. In that cell, at one mean-value k-point, away from Γ, VASP relaxed two starting distortions with PBEsol, in which none bound the electron, and then the likeliest of them with r²SCAN. In r²SCAN, at that k-point, the undistorted cell's lowest empty orbital is 64% on In and 33% on S, counting only what lies within spheres about the atoms, which would miss much of it if it is s-like.", "No self-trapped electron was found. From the likeliest starting structure it spread too far to count as localised in both functionals, even when the forces that it exerts on the atoms were artificially increased. So the trapping energy is given as 0. A large polaron, wider than the cell, isn't ruled out.", "The remaining notes are on the crystal's structure and ground state.", "Only estimates put some other structures of this formula higher, so one may still be lower. They rest partly on a stored DFT result in our DFT code's r²SCAN+rVV10, shifted by a fit to the scale of our DFT code's r²SCAN, and partly on a structure that a learned potential relaxed, and DFT didn't."]}, "run_times": {"this_property": ["Our DFT code, r²SCAN single point (14 atoms, 3×3×3 k-mesh): 3 s on 4 vCPUs (Intel Xeon 6975P-C).", "Our DFT code, r²SCAN DFPT Γ-point phonons, permittivity and Born charges with their ground state (14 atoms, 4×4×4 k-mesh, further k-points of its own for the field's response): 32 s on 16 vCPUs (AMD EPYC).", "pydefect, finite-size charge corrections, 2 runs: 3 s each on 4 vCPUs (AMD EPYC)."]}}